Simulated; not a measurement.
{"formula": "Y2Mg", "space_group": "Cmcm", "property": "optical response and colour of a metal", "method": {"name": "r²SCAN", "program": "dft", "known_error": "In our tests on 21 metals, its reflectance near 633 nm missed the measured one by 4 percentage points in the median, but by 19 to 28 in copper, TiN and AuAl₂, and in an earlier test by 38 in VN."}, "notes": ["The spectrum is that of independent particles, without local fields or spin–orbit coupling. The free electrons' damping isn't calculated, but taken as 0.1 eV. The transitions between bands are smeared by 0.1 eV, and their lifetimes, which would smooth peaks and dips, are left out.", "A reflectance is a flat surface's at normal incidence, and the colour is that of its mirror reflection in daylight. They and ε are means over polarisations. The film is free-standing and has that mean ε, and the sunlight is AM1.5G. The sphere is far smaller than the wavelength, and a value for a range is a mean over photon energy.", "The lowest plasmon is taken as the first energy at which ε₁ rises through zero with an ε₂ under 2, or under 5 if that zero is sharp. The strongest peak of energy loss can lie far higher. Over 8 eV ε₁ often grazes zero, so the plasmon can be many eV wide, and another zero could have counted. Its energy hasn't been tested against measurement."], "caution": "The crystal's structure or ground state is in some doubt; see the notes after the results.", "values": {"unscreened_plasma_energy_of_free_electrons_eV": 2.64, "least_unscreened_plasma_energy_over_polarisations_eV": 2.45, "polarisation_of_plasmon_and_onset": "along c", "lowest_plasmon_eV": 11.45, "interband_onset_eV": null, "reflectance_percent": {"450 nm": 58, "550 nm": 58, "633 nm": 55, "650 nm": 54}, "permittivity_at_633_nm": {"ε1": -1.1, "ε2": 21}, "interband_ε2": {"0.5 eV": 61, "0.75 eV": 35, "1 eV": 26, "1.25 eV": 22, "1.5 eV": 19, "2 eV": 21, "3 eV": 9.1, "5 eV": 4.8}, "plasmonic_quality_−ε1/ε2_at_633_nm": 0.05, "colour_CIELAB": {"L*": 80, "a*": -1, "b*": 0, "C*": 1}, "sunlight_absorbed_by_an_opaque_piece_percent": 43, "daylight_through_a_10_nm_film_percent": 25, "width_of_hyperbolic_range_eV": 0.0, "absorption_of_a_small_sphere_in_water_um2_per_um3": {"400 to 700 nm": 19, "700 to 1350 nm": 6.5}, "mean_interband_ε2_from_800_to_2500_nm": 30}, "structure": {"cell": {"a": 3.767, "b": 17.163, "c": 5.47}, "sites": [["Y", "4c", 0, 0.0881, 0.25], ["Y", "4c", 0, 0.7726, 0.25], ["Mg", "4c", 0, 0.4308, 0.25]], "relaxed_in": "r²SCAN", "starting_structure": "a calculated one from the Alexandria database"}, "ground_state": {"method": "r²SCAN", "program": "dft", "energy_above_hull_meV_per_atom": 8, "magnetic_order": "none"}, "notes_on_the_results": {"notes": ["The free electrons' plasma energy is 2.64 eV (2.6 along a, 2.5 along b and 2.9 along c). The plasmon is given for light polarised along c, where the crystal conducts best. That polarisation's ε₁ first rises through zero at 1.22 eV, but with an ε₂ of 19 that is too damped to count as a plasmon. The lowest zero that is sharp, or has little loss, is the plasmon at 11.45 eV.", "For light polarised along c, the ε₂ of the transitions between bands is already over 1 at 0.3 eV, the lowest energy that is looked at, so no onset is given. A clear window, in which it stays under 1 just above the plasmon, is looked for only where the plasmon lies under 5 eV.", "At 633 nm, by axis, ε is −2.3 + 22i along a, 1.3 + 17i along b and −2.1 + 24i along c. Depending on the polarisation, it reflects 57% along a, 49% along b and 58% along c, a contrast of 9 points.", "The absorption of a small sphere of it in water has no strong, clear peak between 0.5 and 5 eV, but rises to 93 μm² per μm³ by 5 eV. The sphere's plasmon needs ε₁ near −3.5 and a small ε₂.", "From 0.73 eV to 1.77 eV, ε₁ is negative for one polarisation and positive for another, and that is the widest of several such stretches. But to count as hyperbolic it has to be larger in size than ε₂ in both, and no such range is 0.05 eV wide. Within that stretch it comes nearest at 0.96 eV, where ε is 5.8 + 27i along a, −6.3 + 29i along b and −9.5 + 26i along c.", "The remaining notes are on the crystal's structure and ground state.", "Only estimates put some other structures of this formula higher, so one may still be lower. They rest on stored DFT results in the DFT code's r²SCAN."]}, "run_times": {"this_property": ["r²SCAN single point with independent-particle optics (6 atoms, 360 k-points, 69 empty bands): 12 min on 4 vCPUs (AMD EPYC)."]}}